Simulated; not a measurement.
{"material": "KSbO₃/Ba₀.₅Ca₀.₅TiO₃ on KSbO₃(001)", "family": "junctions of perovskite oxides", "design": {"substrate": "KSbO3", "face": "001", "first": "KSbO3", "second": "Ba0.5Ca0.5TiO3"}, "method": "PAW at 520 eV. Each layer is relaxed in r²SCAN as a strained bulk crystal. Its band edges are those of a dielectric-dependent hybrid, which is PBE0 with its share of exact exchange set once to the inverse of the layer's electronic permittivity in r²SCAN. r²SCAN adds the shifts from a finer k-mesh and from spin–orbit coupling. The potentials at the atoms of an r²SCAN superlattice line up the two layers, whose middles are held while the interfaces relax, and the barriers are the mean of its two interfaces'.", "check_against_measurements": {"summary": "The barrier for holes was compared with five measured junctions (Schafranek et al., 2011; Treske et al., 2015; Baniecki et al., 2017; Kim et al., 2019; Hoffmann et al., 2026), which are too few for a verdict. Two of the five are photoemission values that their authors think 0.3 and 0.4 eV too small, and two more junctions were left out since laboratories disagree. Its mean error was 0.58 eV in a value, more than the measured values' mean size of 0.34 eV, and 0.43 eV in a change between two junctions, which beats predicting no change (0.73 eV) only through one of the five. Two barriers calculated as 1.1 eV were measured as 0.16 and 0.30 eV, and one calculated as −0.54 eV as 0.15 eV. HSE06, which hadn't been chosen beforehand, did better on the same five, with 0.37 eV in a value and 0.16 eV in a change. The barrier for electrons did worse than predicting no change, with a mean error of 1.2 eV on six junctions, whose values were derived from valence offsets and gaps, or from tunnelling fits that their authors call underestimates (Kim et al., 2017 and 2019; Cho et al., 2021). Alloys and the gaps are unchecked.", "properties": {"barrier for holes": {"bar": "missed, with too few cases, an error in a change of 0.43 eV, against a bar of 0.35 and 0.73 for predicting no change, and an error in a value of 0.58 eV, against a bar of 0.17", "least_change_taken_as_resolved": "0.75 eV"}}, "failed": {"barrier for electrons": "an error in a change of 0.83 eV, against a bar of 0.13 and 0.27 for predicting no change"}}, "no_result": "A layer has next to no gap in r²SCAN, so it has no permittivity to set the hybrid by.", "run_times": ["r²SCAN relaxation of a strained layer in the DFT code, 4 runs (20 atoms): 31 to 89 s each on 16 vCPUs (AMD EPYC, Intel Xeon).", "r²SCAN bands and permittivity of a strained layer in the DFT code, with no result: 6 s on 16 vCPUs (AMD EPYC).", "r²SCAN bands and permittivity of a strained layer in the DFT code (20 atoms): 145 s on 16 vCPUs (Intel Xeon).", "r²SCAN relaxation of the superlattice (120 atoms): 471 s on 16 vCPUs (Intel Xeon)."]}